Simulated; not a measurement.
{"formula": "KSmS2", "space_group": "R-3m", "property": "dielectric response", "method": {"name": "r²SCAN perturbation theory for the field, and r²SCAN+rVV10 finite displacements for the vibrations, at 0 K", "program": "our DFT code", "known_error": "In our tests against measurements, in r²SCAN, electronic permittivities of main-group and closed-shell compounds were typically 4% too high (65 crystals), and static ones under 20 were 4% off (85, mostly measured at room temperature), but no tested crystal had 4f in the core without being an oxide."}, "notes": ["The indices and the reflectance, at normal incidence, hold well below the gap and above the vibrations, and the polarisability is by Clausius and Mossotti's relation. A single permittivity is a mean over directions, and the single index and the reflectance follow from the mean electronic permittivity. The principal indices are listed lowest first, and the birefringence is their spread.", "Tensors have x along a and y in the plane of a and b, and a Born tensor is that of the atom at its site's listed position, with a row for each direction of the field.", "The listed frequencies are harmonic, at Γ and transverse, with each degenerate set given once. Stability away from Γ wasn't calculated.", "The remaining notes are on the crystal's structure and ground state.", "Sm is calculated as trivalent, with its 4f electrons held in the core, so their moment and levels are left out. Its PAW file is pslibrary's, regenerated with an added f projector that was set by agreement with VASP.", "Sm's empty 4f level may really lie below the conduction band, and narrow the gap.", "The gap in r²SCAN+rVV10 is usually too narrow, unless a real 4f level lies inside it."], "structure": {"cell": {"a": 4.11, "c": 21.831}, "sites": [["K", "3a", 0, 0, 0], ["Sm", "3b", 0, 0, 0.5], ["S", "6c", 0, 0, 0.2362]], "relaxed_in": "r²SCAN+rVV10", "starting_structure": "a measured one from the Crystallography Open Database"}, "values": {"static_permittivity": 11.7, "electronic_permittivity": 4.57, "ionic_permittivity": 7.12, "refractive_index": 2.14, "principal_refractive_indices": [1.948, 2.227, 2.227], "birefringence": 0.279, "reflectance_below_the_gap": 0.132, "electronic_polarisability_Å3_per_formula_unit": 13.8, "static_permittivity_tensor": [[14.0, 0, 0], [0, 14.0, 0], [0, 0, 7.08]], "electronic_permittivity_tensor": [[4.96, 0, 0], [0, 4.96, 0], [0, 0, 3.8]], "born_charges_e": [{"site": "K", "mean": 1.22, "tensor": [[1.01, 0, 0], [0, 1.01, 0], [0, 0, 1.66]]}, {"site": "Sm", "mean": 3.6, "tensor": [[4.4, 0, 0], [0, 4.4, 0], [0, 0, 1.99]]}, {"site": "S", "mean": -2.41, "tensor": [[-2.71, 0, 0], [0, -2.71, 0], [0, 0, -1.82]]}], "infrared_active_frequencies_cm-1": [103, 167, 179, 236], "permittivity_that_each_adds": [0.24, 0.52, 5.78, 0.58], "other_optical_frequencies_cm-1": [215, 270], "highest_polar_longitudinal_frequency_cm-1": 298}, "ground_state": {"method": "r²SCAN+rVV10", "program": "our DFT code", "energy_above_hull_meV_per_atom": 0, "magnetic_order_without_4f_moments": "none"}, "notes_on_the_results": {"notes": ["Of the 7.12 that the ions add to the mean permittivity, 5.78 comes from the vibration at 179 cm⁻¹ (kinetic energy 74% S and 16% Sm) and 0.58 from that at 236 cm⁻¹ (69% S and 31% Sm). The lowest vibration that adds 0.1 or more is at 103 cm⁻¹ (75% K and 24% Sm), and adds 0.24. The polar vibrations' mean frequency, weighted by what each adds and taken over inverse squares, is 175 cm⁻¹.", "The lowest optical vibration's kinetic energy is 75% K and 24% Sm, and the highest one's 100% S.", "The structure's symmetry forbids piezoelectricity."]}, "run_times": {"this_property": ["Our DFT code, r²SCAN+rVV10 finite-difference Γ-point phonons with their ground state (4 atoms, 108 k-points): 2.0 min on 4 vCPUs (AMD EPYC).", "Our DFT code, r²SCAN DFPT permittivity and Born charges with their ground state (4 atoms, 108 k-points, 256-point k-mesh for the field's response in a reduced basis, 400-point k-mesh for the sum of the electric susceptibility): 99 s on 4 vCPUs (AMD EPYC).", "Together these used 15 vCPU-minutes."]}}